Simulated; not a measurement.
{"material": "GaAs₀.₃₇₅P₀.₆₂₅/Cd₀.₅Mg₀.₅S on GaAs(110)", "family": "junctions between semiconductors of different families", "design": {"substrate": "GaAs", "face": "110", "first": "GaAs0.375P0.625", "second": "Cd0.5Mg0.5S"}, "junction": "GaAs₀.₃₇₅P₀.₆₂₅/Cd₀.₅Mg₀.₅S on GaAs(110)", "substrate": "GaAs", "face": "110", "method": "VASP. Each layer is strained to the substrate's lattice and relaxed in r²SCAN+rVV10. Its band edges are HSE06's, plus the shift that spin–orbit coupling gives the valence edge in r²SCAN. A superlattice of the two, relaxed in r²SCAN, lines them up. An alloy's conduction edge is the centre of its lowest unfolded valley. Its valence edge comes from the centre of its cell's three top levels, split again by the standard three-band formula, with its parents' calculated splitting under this strain and the cell's own strength of spin–orbit coupling.", "check_against_measurements": {"summary": "Against 14 measured junctions between families, the barrier for holes missed by 0.38 eV on average and by up to 0.75. Ten have germanium or its tin alloy as one side, six of them from one laboratory, and all ten steps came out too large in size. Only two join a III–V to a II–VI, and both came out about 0.2 eV too small. The other two, with silicon and copper chloride, came out 0.6 eV too small, and silicon-rich layers were left out of these rules after that was seen. Ten were measured on (001), where the offset depends on the interface's make-up, and all were calculated on (110). Barriers for electrons missed by 0.34 on average, their changes were no better than predicting none, and the gaps weren't scored.", "properties": {"barrier for holes": {"bar": "missed, with values 0.38 eV off on average against a bar of 0.34, though its error in a change is 0.17 where predicting no change has 0.49", "least_change_taken_as_resolved": "0.65 eV"}}, "failed": {"barrier for electrons": "an error in a change of 0.34 eV, against a bar of 0.17 and 0.33 for predicting no change"}}, "limits": "The atoms are at rest and the interfaces abrupt. Each layer is taken as coherent and uniform, whether or not it could be grown so. This method's gaps are mostly too small, by up to about 0.3 eV in cubic III–V compounds, 0.5 in cubic II–VI ones and 0.9 in ZnO, so it can close a narrow gap that is really open. Real interfaces between families mix and dope each other, which is left out. Against the centre of the top levels in cells of 256 atoms, in r²SCAN without spin–orbit coupling, an alloy's valence edge was mostly within 0.04 eV, but up to 0.12 too low in alloys of very unlike anions, whose highest, partly localised level lay up to 0.18 above it. The small cell also mixes the valleys, so the conduction edge can lie 0.3 eV above the cell's lowest level, and is then uncertain by about 0.1.", "definition": "A barrier is the step in energy that a carrier meets in passing from the first layer into the second, as the mean of the superlattice's two interfaces. For electrons it is the second layer's conduction edge less the first's, and for holes the first layer's valence edge less the second's.", "barriers_eV": {"HSE06": {"electrons": -0.287, "holes": 1.699}, "HSE06 with spin–orbit coupling": {"electrons": -0.287, "holes": 1.715}}, "alignment_as_calculated": "of type II, with electrons in the second layer and holes in the first, whose edges lie 1.40 eV apart, though its smaller barrier is near enough to zero for the method's error to change the type", "first_layer": {"material": "GaAs0.375P0.625", "cell": "one special quasirandom structure of 32 atoms", "unstrained_a_by_Vegards_law_A": 5.516, "mean_strain_in_plane_percent": 2.45, "strain_along_growth_axis_percent": -1.16, "mean_tensile_stress_in_plane_GPa": 4.3, "mean_bond_lengths_A": {"Ga–As": 2.459, "Ga–P": 2.395}, "band_gap_eV": {"HSE06": 1.713, "HSE06 with spin–orbit coupling": 1.691}, "HSE06_valleys_above_conduction_edge_eV": {"L": [0.0, 0.0, 0.33, 0.33], "Γ": [0.0], "X": [0.28, 0.28, 0.22], "Δ": [0.24, 0.24, 0.26]}, "splitting_of_top_two_valence_bands_from_its_parents_under_this_strain_eV": 0.221, "small_cells_own_highest_level_above_the_valence_edge_eV": 0.004, "structure_before_relaxing": {"cell_A": [[7.992, 0.0, 0.0], [0.0, 11.302, 0.0], [0.0, 0.0, 7.688]], "symbols": ["Ga", "As", "Ga", "As", "Ga", "P", "Ga", "As", "Ga", "P", "Ga", "P", "Ga", "P", "Ga", "As", "Ga", "As", "Ga", "P", "Ga", "P", "Ga", "As", "Ga", "P", "Ga", "P", "Ga", "P", "Ga", "P"], "positions_A": [[0.0, 0.0, 0.961], [0.0, 1.413, 2.883], [1.998, 2.826, 2.883], [1.998, 4.238, 0.961], [0.0, 0.0, 4.805], [0.0, 1.413, 6.727], [1.998, 2.826, 6.727], [1.998, 4.238, 4.805], [0.0, 5.651, 0.961], [0.0, 7.064, 2.883], [1.998, 8.476, 2.883], [1.998, 9.889, 0.961], [0.0, 5.651, 4.805], [0.0, 7.064, 6.727], [1.998, 8.476, 6.727], [1.998, 9.889, 4.805], [3.996, 0.0, 0.961], [3.996, 1.413, 2.883], [5.994, 2.826, 2.883], [5.994, 4.238, 0.961], [3.996, 0.0, 4.805], [3.996, 1.413, 6.727], [5.994, 2.826, 6.727], [5.994, 4.238, 4.805], [3.996, 5.651, 0.961], [3.996, 7.064, 2.883], [5.994, 8.476, 2.883], [5.994, 9.889, 0.961], [3.996, 5.651, 4.805], [3.996, 7.064, 6.727], [5.994, 8.476, 6.727], [5.994, 9.889, 4.805]]}, "structure_after_relaxing": {"cell_A": [[7.992, 0.0, 0.0], [0.0, 11.302, 0.0], [0.0, 0.0, 7.711]], "symbols": ["Ga", "As", "Ga", "As", "Ga", "P", "Ga", "As", "Ga", "P", "Ga", "P", "Ga", "P", "Ga", "As", "Ga", "As", "Ga", "P", "Ga", "P", "Ga", "As", "Ga", "P", "Ga", "P", "Ga", "P", "Ga", "P"], "positions_A": [[-0.002, -0.073, 0.921], [-0.016, 1.401, 2.878], [1.998, 2.813, 2.891], [1.998, 4.274, 0.948], [-0.054, -0.025, 4.865], [-0.015, 1.397, 6.764], [1.998, 2.739, 6.75], [1.998, 4.274, 4.837], [-0.052, 5.677, 0.957], [-0.014, 7.1, 2.876], [1.998, 8.442, 2.841], [1.998, 9.875, 0.948], [-0.002, 5.725, 4.824], [-0.014, 7.099, 6.761], [1.998, 8.421, 6.794], [1.998, 9.881, 4.832], [3.998, -0.073, 0.921], [4.012, 1.401, 2.878], [5.994, 2.863, 2.84], [5.994, 4.273, 0.947], [4.05, -0.025, 4.866], [4.011, 1.397, 6.764], [5.994, 2.789, 6.796], [5.994, 4.276, 4.833], [4.048, 5.677, 0.957], [4.01, 7.1, 2.876], [5.994, 8.488, 2.889], [5.994, 9.876, 0.949], [3.998, 5.725, 4.824], [4.01, 7.099, 6.761], [5.994, 8.465, 6.75], [5.994, 9.876, 4.835]]}}, "second_layer": {"material": "Cd0.5Mg0.5S", "cell": "one special quasirandom structure of 32 atoms", "unstrained_a_by_Vegards_law_A": 5.755, "mean_strain_in_plane_percent": -1.81, "strain_along_growth_axis_percent": 1.79, "mean_tensile_stress_in_plane_GPa": -1.6, "mean_bond_lengths_A": {"Cd–S": 2.526, "Mg–S": 2.432}, "band_gap_eV": {"HSE06": 3.125, "HSE06 with spin–orbit coupling": 3.119}, "HSE06_valleys_above_conduction_edge_eV": {"Γ": [0.0], "X": [1.41, 1.4, 1.27], "Δ": [1.56, 1.56, 1.45], "L": [1.84, 1.84, 1.63, 1.63]}, "splitting_of_top_two_valence_bands_from_its_parents_under_this_strain_eV": 0.062, "small_cells_own_highest_level_above_the_valence_edge_eV": 0.026, "structure_before_relaxing": {"cell_A": [[7.992, 0.0, 0.0], [0.0, 11.302, 0.0], [0.0, 0.0, 8.228]], "symbols": ["Cd", "S", "Cd", "S", "Mg", "S", "Cd", "S", "Cd", "S", "Cd", "S", "Cd", "S", "Mg", "S", "Mg", "S", "Cd", "S", "Mg", "S", "Mg", "S", "Cd", "S", "Mg", "S", "Mg", "S", "Mg", "S"], "positions_A": [[0.0, 0.0, 1.029], [0.0, 1.413, 3.086], [1.998, 2.826, 3.086], [1.998, 4.238, 1.029], [0.0, 0.0, 5.143], [0.0, 1.413, 7.2], [1.998, 2.826, 7.2], [1.998, 4.238, 5.143], [0.0, 5.651, 1.029], [0.0, 7.064, 3.086], [1.998, 8.476, 3.086], [1.998, 9.889, 1.029], [0.0, 5.651, 5.143], [0.0, 7.064, 7.2], [1.998, 8.476, 7.2], [1.998, 9.889, 5.143], [3.996, 0.0, 1.029], [3.996, 1.413, 3.086], [5.994, 2.826, 3.086], [5.994, 4.238, 1.029], [3.996, 0.0, 5.143], [3.996, 1.413, 7.2], [5.994, 2.826, 7.2], [5.994, 4.238, 5.143], [3.996, 5.651, 1.029], [3.996, 7.064, 3.086], [5.994, 8.476, 3.086], [5.994, 9.889, 1.029], [3.996, 5.651, 5.143], [3.996, 7.064, 7.2], [5.994, 8.476, 7.2], [5.994, 9.889, 5.143]]}, "structure_after_relaxing": {"cell_A": [[7.992, 0.0, 0.0], [0.0, 11.302, 0.0], [0.0, 0.0, 8.285]], "symbols": ["Cd", "S", "Cd", "S", "Mg", "S", "Cd", "S", "Cd", "S", "Cd", "S", "Cd", "S", "Mg", "S", "Mg", "S", "Cd", "S", "Mg", "S", "Mg", "S", "Cd", "S", "Mg", "S", "Mg", "S", "Mg", "S"], "positions_A": [[-0.024, -0.005, 1.005], [-0.003, 1.317, 3.16], [2.016, 2.822, 3.121], [2.009, 4.221, 1.028], [-0.004, -0.028, 5.181], [-0.046, 1.379, 7.17], [2.038, 2.801, 7.226], [2.047, 4.284, 5.177], [-0.021, 5.708, 1.022], [-0.054, 7.117, 3.111], [2.033, 8.535, 3.132], [2.055, 9.863, 0.977], [-0.04, 5.7, 5.201], [-0.021, 7.178, 7.254], [2.001, 8.507, 7.245], [2.003, 9.918, 5.256], [4.0, -0.001, 1.031], [3.992, 1.252, 3.116], [5.969, 2.83, 3.141], [5.993, 4.144, 0.984], [4.008, -0.021, 5.193], [4.074, 1.306, 7.25], [5.991, 2.8, 7.245], [5.914, 4.211, 5.259], [4.027, 5.734, 1.005], [4.081, 7.055, 3.162], [5.992, 8.555, 3.113], [5.918, 9.813, 1.03], [4.002, 5.704, 5.18], [3.992, 7.116, 7.17], [5.964, 8.542, 7.234], [5.996, 9.871, 5.176]]}}, "superlattice_before_relaxing": {"cell_A": [[7.992, 0.0, 0.0], [0.0, 11.302, 0.0], [0.0, 0.0, 31.991]], "symbols": ["Ga", "As", "Ga", "As", "Ga", "P", "Ga", "As", "Ga", "P", "Ga", "P", "Ga", "P", "Ga", "As", "Ga", "As", "Ga", "P", "Ga", "P", "Ga", "As", "Ga", "P", "Ga", "P", "Ga", "P", "Ga", "P", "Ga", "As", "Ga", "As", "Ga", "P", "Ga", "As", "Ga", "P", "Ga", "P", "Ga", "P", "Ga", "As", "Ga", "As", "Ga", "P", "Ga", "P", "Ga", "As", "Ga", "P", "Ga", "P", "Ga", "P", "Ga", "P", "Cd", "S", "Cd", "S", "Mg", "S", "Cd", "S", "Cd", "S", "Cd", "S", "Cd", "S", "Mg", "S", "Mg", "S", "Cd", "S", "Mg", "S", "Mg", "S", "Cd", "S", "Mg", "S", "Mg", "S", "Mg", "S", "Cd", "S", "Cd", "S", "Mg", "S", "Cd", "S", "Cd", "S", "Cd", "S", "Cd", "S", "Mg", "S", "Mg", "S", "Cd", "S", "Mg", "S", "Mg", "S", "Cd", "S", "Mg", "S", "Mg", "S", "Mg", "S"], "positions_A": [[7.99, 11.229, 0.921], [7.976, 1.401, 2.878], [1.998, 2.813, 2.891], [1.998, 4.274, 0.948], [7.938, 11.277, 4.865], [7.977, 1.397, 6.764], [1.998, 2.739, 6.75], [1.998, 4.274, 4.837], [7.94, 5.677, 0.957], [7.978, 7.1, 2.876], [1.998, 8.442, 2.841], [1.998, 9.875, 0.948], [7.99, 5.725, 4.824], [7.978, 7.099, 6.761], [1.998, 8.421, 6.794], [1.998, 9.881, 4.832], [3.998, 11.229, 0.921], [4.012, 1.401, 2.878], [5.994, 2.863, 2.84], [5.994, 4.273, 0.947], [4.05, 11.277, 4.866], [4.011, 1.397, 6.764], [5.994, 2.789, 6.796], [5.994, 4.276, 4.833], [4.048, 5.677, 0.957], [4.01, 7.1, 2.876], [5.994, 8.488, 2.889], [5.994, 9.876, 0.949], [3.998, 5.725, 4.824], [4.01, 7.099, 6.761], [5.994, 8.465, 6.75], [5.994, 9.876, 4.835], [7.99, 11.229, 8.631], [7.976, 1.401, 10.589], [1.998, 2.813, 10.601], [1.998, 4.274, 8.658], [7.938, 11.277, 12.576], [7.977, 1.397, 14.474], [1.998, 2.739, 14.461], [1.998, 4.274, 12.547], [7.94, 5.677, 8.667], [7.978, 7.1, 10.586], [1.998, 8.442, 10.552], [1.998, 9.875, 8.658], [7.99, 5.725, 12.535], [7.978, 7.099, 14.472], [1.998, 8.421, 14.504], [1.998, 9.881, 12.542], [3.998, 11.229, 8.631], [4.012, 1.401, 10.589], [5.994, 2.863, 10.551], [5.994, 4.273, 8.657], [4.05, 11.277, 12.576], [4.011, 1.397, 14.474], [5.994, 2.789, 14.506], [5.994, 4.276, 12.544], [4.048, 5.677, 8.667], [4.01, 7.1, 10.586], [5.994, 8.488, 10.599], [5.994, 9.876, 8.66], [3.998, 5.725, 12.535], [4.01, 7.099, 14.472], [5.994, 8.465, 14.461], [5.994, 9.876, 12.545], [7.968, 11.297, 16.426], [7.989, 1.317, 18.581], [2.016, 2.822, 18.543], [2.009, 4.221, 16.449], [7.987, 11.274, 20.603], [7.946, 1.379, 22.591], [2.038, 2.801, 22.647], [2.047, 4.284, 20.598], [7.971, 5.708, 16.443], [7.937, 7.117, 18.532], [2.033, 8.535, 18.554], [2.055, 9.863, 16.398], [7.952, 5.7, 20.622], [7.97, 7.178, 22.675], [2.001, 8.507, 22.666], [2.003, 9.918, 20.677], [4.0, 11.301, 16.452], [3.992, 1.252, 18.537], [5.969, 2.83, 18.563], [5.993, 4.144, 16.405], [4.008, 11.281, 20.614], [4.074, 1.306, 22.671], [5.991, 2.8, 22.667], [5.914, 4.211, 20.68], [4.027, 5.734, 16.427], [4.081, 7.055, 18.583], [5.992, 8.555, 18.534], [5.918, 9.813, 16.451], [4.002, 5.704, 20.602], [3.992, 7.116, 22.591], [5.964, 8.542, 22.655], [5.996, 9.871, 20.597], [7.968, 11.297, 24.711], [7.989, 1.317, 26.866], [2.016, 2.822, 26.827], [2.009, 4.221, 24.733], [7.987, 11.274, 28.887], [7.946, 1.379, 30.876], [2.038, 2.801, 30.931], [2.047, 4.284, 28.883], [7.971, 5.708, 24.728], [7.937, 7.117, 26.817], [2.033, 8.535, 26.838], [2.055, 9.863, 24.683], [7.952, 5.7, 28.907], [7.97, 7.178, 30.96], [2.001, 8.507, 30.951], [2.003, 9.918, 28.962], [4.0, 11.301, 24.737], [3.992, 1.252, 26.822], [5.969, 2.83, 26.847], [5.993, 4.144, 24.69], [4.008, 11.281, 28.899], [4.074, 1.306, 30.956], [5.991, 2.8, 30.951], [5.914, 4.211, 28.965], [4.027, 5.734, 24.711], [4.081, 7.055, 26.868], [5.992, 8.555, 26.819], [5.918, 9.813, 24.736], [4.002, 5.704, 28.886], [3.992, 7.116, 30.876], [5.964, 8.542, 30.94], [5.996, 9.871, 28.882]]}, "superlattice_after_relaxing": {"cell_A": [[7.992, 0.0, 0.0], [0.0, 11.302, 0.0], [0.0, 0.0, 31.991]], "symbols": ["Ga", "As", "Ga", "As", "Ga", "P", "Ga", "As", "Ga", "P", "Ga", "P", "Ga", "P", "Ga", "As", "Ga", "As", "Ga", "P", "Ga", "P", "Ga", "As", "Ga", "P", "Ga", "P", "Ga", "P", "Ga", "P", "Ga", "As", "Ga", "As", "Ga", "P", "Ga", "As", "Ga", "P", "Ga", "P", "Ga", "P", "Ga", "As", "Ga", "As", "Ga", "P", "Ga", "P", "Ga", "As", "Ga", "P", "Ga", "P", "Ga", "P", "Ga", "P", "Cd", "S", "Cd", "S", "Mg", "S", "Cd", "S", "Cd", "S", "Cd", "S", "Cd", "S", "Mg", "S", "Mg", "S", "Cd", "S", "Mg", "S", "Mg", "S", "Cd", "S", "Mg", "S", "Mg", "S", "Mg", "S", "Cd", "S", "Cd", "S", "Mg", "S", "Cd", "S", "Cd", "S", "Cd", "S", "Cd", "S", "Mg", "S", "Mg", "S", "Cd", "S", "Mg", "S", "Mg", "S", "Cd", "S", "Mg", "S", "Mg", "S", "Mg", "S"], "positions_A": [[7.985, 11.267, 0.977], [7.973, 1.566, 2.832], [1.997, 2.972, 2.875], [1.994, 4.441, 0.953], [7.939, 11.441, 4.833], [7.977, 1.554, 6.741], [1.998, 2.895, 6.754], [1.997, 4.42, 4.836], [7.927, 5.764, 1.056], [7.978, 7.271, 2.884], [1.999, 8.609, 2.828], [2.0, 9.987, 0.918], [7.99, 5.872, 4.816], [7.978, 7.259, 6.743], [1.998, 8.583, 6.784], [1.998, 10.043, 4.823], [4.003, 11.269, 0.982], [4.013, 1.568, 2.835], [5.994, 3.033, 2.812], [5.996, 4.41, 0.907], [4.048, 11.442, 4.837], [4.01, 1.554, 6.746], [5.994, 2.942, 6.79], [5.994, 4.423, 4.825], [4.058, 5.758, 1.034], [4.01, 7.267, 2.867], [5.993, 8.648, 2.897], [5.992, 9.97, 0.948], [3.997, 5.87, 4.806], [4.01, 7.257, 6.736], [5.993, 8.628, 6.746], [5.993, 10.041, 4.835], [7.99, 11.392, 8.613], [7.974, 1.565, 10.567], [1.998, 2.975, 10.62], [1.998, 4.431, 8.666], [7.94, 11.442, 12.554], [7.982, 1.568, 14.424], [2.02, 2.83, 14.424], [1.999, 4.445, 12.575], [7.94, 5.835, 8.641], [7.977, 7.257, 10.556], [1.997, 8.598, 10.546], [1.998, 10.035, 8.654], [7.99, 5.887, 12.499], [7.984, 7.26, 14.408], [2.003, 8.519, 14.413], [2.0, 10.06, 12.531], [3.997, 11.392, 8.621], [4.013, 1.564, 10.578], [5.993, 3.028, 10.558], [5.993, 4.432, 8.652], [4.048, 11.452, 12.574], [4.006, 1.514, 14.494], [5.973, 2.841, 14.424], [5.992, 4.447, 12.558], [4.047, 5.836, 8.638], [4.01, 7.259, 10.552], [5.994, 8.644, 10.597], [5.994, 10.038, 8.66], [3.996, 5.885, 12.491], [4.002, 7.245, 14.407], [5.988, 8.549, 14.388], [5.992, 10.049, 12.55], [7.975, 11.299, 16.379], [7.99, 1.148, 18.648], [2.015, 2.651, 18.533], [2.002, 4.06, 16.42], [7.974, 11.098, 20.652], [7.928, 1.216, 22.626], [2.025, 2.642, 22.631], [2.057, 4.126, 20.583], [7.985, 5.654, 16.336], [7.934, 6.946, 18.532], [2.023, 8.368, 18.563], [2.04, 9.756, 16.41], [7.962, 5.547, 20.632], [7.985, 7.021, 22.69], [2.016, 8.348, 22.665], [2.004, 9.763, 20.687], [4.008, 11.213, 16.45], [3.996, 1.08, 18.58], [5.974, 2.657, 18.57], [5.993, 4.049, 16.437], [4.019, 11.114, 20.652], [4.072, 1.152, 22.69], [5.98, 2.649, 22.667], [5.921, 4.055, 20.684], [4.006, 5.669, 16.365], [4.071, 6.89, 18.61], [5.985, 8.371, 18.53], [5.949, 9.712, 16.443], [4.013, 5.544, 20.628], [3.998, 6.949, 22.618], [5.97, 8.365, 22.651], [5.992, 9.691, 20.595], [7.963, 11.128, 24.746], [7.988, 1.144, 26.91], [2.017, 2.649, 26.803], [2.003, 4.062, 24.722], [7.976, 11.115, 28.94], [7.933, 1.223, 30.956], [2.003, 2.752, 30.988], [2.056, 4.125, 28.843], [7.97, 5.561, 24.754], [7.931, 6.96, 26.858], [2.028, 8.383, 26.832], [2.062, 9.705, 24.68], [7.967, 5.537, 28.953], [7.977, 7.023, 31.038], [2.013, 8.399, 30.965], [2.002, 9.767, 28.957], [4.014, 11.133, 24.739], [3.996, 1.078, 26.829], [5.971, 2.663, 26.833], [5.992, 3.993, 24.689], [4.012, 11.127, 28.916], [4.057, 1.214, 30.951], [5.992, 2.732, 30.993], [5.926, 4.048, 28.949], [4.021, 5.579, 24.752], [4.07, 6.889, 26.924], [5.976, 8.38, 26.826], [5.918, 9.631, 24.738], [4.012, 5.533, 28.946], [4.009, 6.965, 30.968], [5.976, 8.432, 30.943], [5.991, 9.712, 28.87]]}, "run_times": ["r²SCAN+rVV10 relaxation of a strained layer in VASP, 2 runs (32 atoms): 1,522 to 2,274 s each on 16 vCPUs (AMD EPYC).", "r²SCAN and HSE06 levels of a strained layer in VASP, 2 runs (32 atoms): 1,418 to 1,715 s each on 16 vCPUs (AMD EPYC).", "r²SCAN levels of a strained layer, without and with spin–orbit coupling, in VASP, 2 runs (32 atoms): 485 to 605 s each on 16 vCPUs (AMD EPYC).", "r²SCAN relaxation of the superlattice in VASP (128 atoms): 4,049 s on 60 vCPUs (Intel Xeon)."]}